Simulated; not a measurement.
{"formula": "La2NiPtSi4", "space_group": "Amm2", "property": "electric field gradients and quadrupole couplings", "method": {"name": "r²SCAN", "program": "our DFT code", "known_error": "These runs use's own PAW data, which differ from the ground state's."}, "notes": ["The gradients are for atoms at rest. Vzz is the tensor's principal value of largest size. A coupling is the size of eQVzz/h, for the isotope's tabulated quadrupole moment Q (Stone, IAEA, INDC(NDS)-0833, 2021). A site's number counts its element's sites in the structure's order.", "Spin–orbit coupling is left out, which can move the gradients at and beside Pt. In our tests it moved some heavy elements' by next to nothing, and Bi's in Bi₂Se₃ by over half.", "We haven't compared a gradient at Pt with measurement, so the known error doesn't cover it."], "caution": "Some of these results are doubtful; see the notes after them.", "values": {"sites": {"La1": {"Vzz_1e21_V_per_m2": 2.37, "asymmetry": 0.95, "isotope": "139La", "quadrupole_coupling_size_MHz": 11.8, "highest_NQR_line_MHz": 2.29}, "La2": {"Vzz_1e21_V_per_m2": -2.23, "asymmetry": 0.27, "isotope": "139La", "quadrupole_coupling_size_MHz": 11.1, "highest_NQR_line_MHz": 2.36}, "Ni": {"Vzz_1e21_V_per_m2": -0.08, "asymmetry": 0.05, "isotope": "61Ni", "quadrupole_coupling_size_MHz": 0.315, "highest_NQR_line_MHz": 0.158}, "Pt": {"Vzz_1e21_V_per_m2": -5.1, "asymmetry": 0.71, "Vzz_axis": "along c"}, "Si1": {"Vzz_1e21_V_per_m2": -3.08, "asymmetry": 0.76}, "Si2": {"Vzz_1e21_V_per_m2": 3.17, "asymmetry": 0.55}, "Si3": {"Vzz_1e21_V_per_m2": 3.34, "asymmetry": 0.32}, "Si4": {"Vzz_1e21_V_per_m2": -3.38, "asymmetry": 0.68}}}, "structure": {"cell": {"a": 4.169, "b": 4.276, "c": 16.961}, "sites": [["La", "2a", 0, 0, 0], ["La", "2b", 0.5, 0, 0.2071], ["Ni", "2a", 0, 0, 0.3529], ["Pt", "2b", 0.5, 0, 0.8543], ["Si", "2a", 0, 0, 0.6401], ["Si", "2a", 0, 0, 0.7851], ["Si", "2b", 0.5, 0, 0.4213], ["Si", "2b", 0.5, 0, 0.5666]], "relaxed_in": "r²SCAN", "starting_structure": "a calculated one from the Open Quantum Materials Database"}, "ground_state": {"method": "r²SCAN", "program": "our DFT code", "energy_above_hull_meV_per_atom": 85, "magnetic_order": "none"}, "notes_on_the_results": {"notes": ["By Löwdin's projections in our DFT code, Pt's d orbitals hold 8.97 electrons, and dxy + dx²−y² − (dxz + dyz)/2 − dz² is 0.00, with z along the axis of Vzz. These counts move charge from anions to cations, so they compare only between sites with like neighbours, and to about 0.03 electron. A positive imbalance makes Vzz more positive, but uneven p orbitals, which aren't counted, often outweigh it.", "The gradient at Pt is what is left of large parts that cancel.", "The gradient at Ni is less sure than the known error says. In our repeats of gradients over 0.3 × 10²¹ V/m² that passed our other checks, our DFT code's and VASP's sizes differed by over a quarter at 17 of 48 sites of Ni, against 4% of the sites of most other elements.", "At La1, La2, Ni, Si1, Si2, Si3 and Si4, a coarser mesh of k-points may change the gradient by up to a quarter, or by 0.04 × 10²¹ V/m² where it is small.", "Where the asymmetry is near 1, Vzz's sign and axis say little."]}, "run_times": {"this_property": ["Our DFT code, r²SCAN single point with electric field gradients (8 atoms, 2,700 k-points): 3.1 min on 4 vCPUs (Intel Xeon).", "Our DFT code, r²SCAN single point with electric field gradients on a coarser k-mesh as a check (8 atoms, 1,200 k-points): 79 s on 4 vCPUs (Intel Xeon).", "Our DFT code, r²SCAN single point (8 atoms, 576 k-points): 60 s on 4 vCPUs (Intel Xeon).", "Together these used 22 vCPU-minutes."]}}